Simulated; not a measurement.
{"formula": "Sc5IrPt2In2", "space_group": "P4/mbm", "property": "plasma frequency and Fermi velocity", "method": {"name": "r²SCAN", "program": "The DFT code and BoltzTraP2 26.3.1", "known_error": "In our tests on 28 metals, its plasma frequencies missed the measured ones by 13% in the median and were mostly too high, most of all in the magnets Fe and FeSn, at 1.7 and 2.6 times the measured."}, "notes": ["BoltzTraP2 interpolated the bands from 931 irreducible k-points. The sums over the Fermi surface are at 300 K, without spin–orbit coupling. The plasma frequency is Drude's, unscreened. All electrons are taken to have one mean free path λ, which isn't calculated. Correlations that make electrons heavier are left out."], "values": {"plasma_frequency_eV": 2.8, "rms_fermi_velocity_1e5_m_per_s": 3.09, "resistivity_times_mean_free_path_1e-16_ohm_m2": 21.6, "lowest_plasma_frequency_eV": 2.78, "highest_plasma_frequency_eV": 2.84, "resistivity_times_mean_free_path_along_best_axis_1e-16_ohm_m2": 20.4, "resistivity_times_mean_free_path_along_worst_axis_1e-16_ohm_m2": 24.6}, "structure": {"cell": {"a": 11.231, "c": 3.25}, "sites": [["Sc", "2c", 0, 0.5, 0.5], ["Sc", "8j", 0.0661, 0.1894, 0.5], ["Ir", "2a", 0, 0, 0], ["Pt", "4g", 0.366, 0.866, 0], ["In", "4g", 0.1734, 0.6734, 0]], "relaxed_in": "r²SCAN", "starting_structure": "a calculated one from the Alexandria database"}, "ground_state": {"method": "r²SCAN", "program": "dft", "energy_above_hull_meV_per_atom": 87, "magnetic_order": "none"}, "notes_on_the_results": {"notes": ["The plasma frequency is 2.78 eV in the ab plane and 2.84 along c, with a root mean square of 2.80. On their own k-mesh, these sums have 0.65 states per eV and atom at the Fermi level.", "The resistivity times λ is 20.4 × 10⁻¹⁶ Ω m² in the ab plane and 24.6 along c, with a harmonic mean of 21.6."]}, "run_times": {"this_property": ["r²SCAN single point with band energies, 10 runs (20 atoms, 108 k-points): from 16 s (bands at 33 k-points) to 5.1 min (bands at 320 k-points) on 16 vCPUs, summing to 16 min.", "BoltzTraP2, band interpolation and Boltzmann transport, 5 runs (20 atoms, 11 bands): from 3 s (66 irreducible k-points) to 7 s (931 irreducible k-points) on 4 vCPUs (AMD EPYC), summing to 21 s.", "Together these used 4.4 vCPU-hours."]}}